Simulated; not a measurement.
{"formula": "AgAuNb2S4", "space_group": "P-3m1", "property": "band gap", "method": {"name": "HSE06, without phonons or spin–orbit coupling, but for the values that name the coupling", "program": "dft", "known_error": "In our tests on nine compounds of Cu with an early transition metal, HSE06 was usually too wide, by 0.3 eV on average, and in two such oxides of Ag it was within 0.25."}, "notes": ["HSE06's band edges were sought on its k-mesh, at points where the ground state's bands lie at or near their edges, and where its own levels pointed to a narrower gap. So a place that symmetry doesn't fix is usually taken from those bands, and is only rough.", "The change that spin–orbit coupling makes to the gap is from HSE06 made self-consistent with it.", "Coordinates of k are in the reciprocal axes of the conventional cell.", "The remaining notes are on the crystal's structure and ground state.", "r²SCAN puts Cu's and Ag's filled d levels too high, so such a compound's gap is typically 0.6 to 1.1 eV too narrow, and can close."], "values": {"band_gap_eV": 0.16, "gap_type": "indirect", "valence_top_at": "H", "conduction_bottom_at": "near k = (0.18, 0.18, 0)", "least_direct_gap_eV": 1.06, "least_direct_gap_at": "near k = (0.18, 0.18, 0)", "band_gap_with_spin_orbit_eV": 0.09, "least_direct_gap_with_spin_orbit_eV": 1.06}, "structure": {"cell": {"a": 3.35, "c": 15.596}, "sites": [["Ag", "1a", 0, 0, 0], ["Au", "1b", 0, 0, 0.5], ["Nb", "2d", "1/3", "2/3", 0.2524], ["S", "2c", 0, 0, 0.1534], ["S", "2c", 0, 0, 0.3512]], "relaxed_in": "r²SCAN", "starting_structure": "a calculated one from the Open Quantum Materials Database"}, "ground_state": {"method": "r²SCAN", "program": "dft", "energy_above_hull_meV_per_atom": 0, "band_gap_eV": 0.0, "band_gap_with_spin_orbit_eV": 0.0, "magnetic_order": "none"}, "run_times": {"this_property": ["HSE06 single point with band energies (8 atoms, 144 k-points, bands at 2 k-points): 29 s on 16 vCPUs (AMD EPYC).", "HSE06 single point (8 atoms, 144 k-points): 18 s on 16 vCPUs (AMD EPYC).", "HSE06+SOC single point with band energies (8 atoms, 144 k-points, bands at 2 k-points): 3.7 min on 16 vCPUs (AMD EPYC).", "Together these used 72 vCPU-minutes."]}}